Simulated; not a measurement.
{"formula": "LiAsF6·3H2O", "space_group": "P6_3mc", "property": "Seebeck coefficient against doping and temperature", "of": {"carriers": "electrons"}, "method": {"name": "Boltzmann equation at a constant relaxation time, on r²SCAN's bands with spin–orbit coupling and without rVV10", "program": "The DFT code and BoltzTraP2 26.3.1", "known_error": "In our only tests with gaps over 1 eV in r²SCAN, on three oxides and TiCoSb, whose gaps reach 2.2 eV, it fell short of all 14 measured coefficients, typically by a third."}, "notes": ["BoltzTraP2 interpolated the bands from 63 k-points that symmetry leaves distinct, and misses further points near the edges by about 1 meV.", "Each mass is that of one parabolic band with as many electrons and the same conductivity or Seebeck coefficient.", "The values without an axis are for grains of all orientations side by side.", "While one sign of carrier conducts, the coefficient depends on how the relaxation time changes with energy, and not on its length. The second set of values has scattering in proportion to the density of states, which in doped crystals missed measurements by more, nearly always falling short, and sometimes had the wrong sign.", "The highest power factor is sought among the dopings of 10¹⁷ to 10²¹ per cm³ that give the coefficient the carriers' own sign, and leave the Fermi level within 0.5 eV of the gap.", "Doping only moves the Fermi level in the static crystal's bands, which is crude at 10²¹ per cm³. Phonon drag and polarons are left out, and whether the crystal can be so doped or so heated isn't calculated.", "The remaining notes are on the crystal's structure and ground state.", "The gap in r²SCAN+rVV10 is typically 20 to 30% too narrow, by our tests."], "values": {"net_doping_per_cm3": [1e+18, 1e+19, 1e+20, 1e+21], "seebeck_coefficient_microvolt_per_K": {"300 K": [-490, -295, -122, -29], "600 K": [-582, -384, -196, -53], "900 K": [-633, -435, -241, -73]}, "seebeck_coefficient_with_scattering_by_density_of_states_microvolt_per_K": {"300 K": [-437, -244, -83, -1], "600 K": [-526, -329, -144, -8], "900 K": [-575, -378, -185, -21]}, "seebeck_coefficient_by_axis_microvolt_per_K": {"a": {"300 K": [-490, -295, -122, -27], "600 K": [-581, -383, -194, -46], "900 K": [-629, -431, -237, -63]}, "c": {"300 K": [-491, -296, -123, -34], "600 K": [-584, -387, -199, -67], "900 K": [-640, -443, -250, -91]}}, "conductivity_over_relaxation_time_1e18_per_ohm_m_s": {"300 K": [0.027, 0.27, 2.6, 19], "600 K": [0.025, 0.25, 2.4, 17], "900 K": [0.022, 0.22, 2.2, 16]}, "conductivity_over_relaxation_time_by_axis_1e18_per_ohm_m_s": {"a": {"300 K": [0.028, 0.28, 2.7, 19], "600 K": [0.026, 0.26, 2.5, 17], "900 K": [0.023, 0.23, 2.2, 15]}, "c": {"300 K": [0.026, 0.26, 2.5, 19], "600 K": [0.024, 0.24, 2.3, 18], "900 K": [0.022, 0.22, 2.1, 17]}}, "fermi_level_above_the_conduction_band_bottom_eV": {"300 K": [-0.08, -0.02, 0.07, 0.31], "600 K": [-0.22, -0.1, 0.04, 0.29], "900 K": [-0.39, -0.21, -0.01, 0.27]}, "conductivity_mass_in_electron_masses": {"300 K": [1.0, 1.0, 1.1, 1.5], "600 K": [1.1, 1.1, 1.2, 1.6], "900 K": [1.3, 1.3, 1.3, 1.8]}, "seebeck_mass_in_electron_masses": {"300 K": [0.98, 0.98, 0.99, 0.98], "600 K": [0.99, 0.99, 1.0, 0.9], "900 K": [0.98, 0.98, 0.98, 0.83]}, "highest_power_factor_over_relaxation_time_1e10_W_per_m_K2_s": {"300 K": 3.9, "600 K": 9.9, "900 K": 15}, "doping_at_that_power_factor_per_cm3": {"300 K": 8e+19, "600 K": 2e+20, "900 K": 3e+20}, "seebeck_coefficient_at_that_power_factor_microvolt_per_K": {"300 K": -137, "600 K": -148, "900 K": -166}, "gap_of_these_bands_eV": 4.84}, "structure": {"cell": {"a": 8.269, "c": 5.285}, "sites": [["Li", "2a", 0, 0, -0.0043], ["H", "12d", 0.0597, 0.3049, 0.2399], ["As", "2b", "1/3", "2/3", 0.8844], ["O", "6c", 0.1115, 0.8885, 0.2461], ["F", "6c", 0.2338, 0.7662, 0.6971], ["F", "6c", 0.4328, 0.5672, 0.076]], "relaxed_in": "r²SCAN+rVV10", "starting_structure": "a calculated one from the Materials Project"}, "ground_state": {"method": "r²SCAN+rVV10", "program": "dft", "energy_above_hull_meV_per_atom": 0, "magnetic_order": "none"}, "notes_on_the_results": {"notes": ["The bands have a gap of 4.84 eV, against a gap of 4.84 eV without spin–orbit coupling.", "Within 0.3 eV of their bottom, the conduction bands have minima at Γ (one valley)."]}, "run_times": {"this_property": ["r²SCAN single point (34 atoms, 45 k-points): 14 s on 4 vCPUs (AMD EPYC).", "r²SCAN single point (34 atoms, 175 k-points): 9 s on 16 vCPUs (AMD EPYC).", "r²SCAN single point with band energies (34 atoms, 45 k-points, bands at 45 k-points): 16 s on 16 vCPUs (AMD EPYC).", "r²SCAN single point with band energies (34 atoms, 45 k-points, bands at 12 k-points): 34 s on 4 vCPUs (Intel Xeon).", "r²SCAN+SOC single point with band energies, 2 runs (34 atoms, 45 k-points): 23 s (bands at 20 k-points) and 39 s (bands at 71 k-points) on 16 vCPUs (AMD EPYC).", "BoltzTraP2, band interpolation and Boltzmann transport (34 atoms, 8 bands, 63 irreducible k-points): 4 s on 4 vCPUs (AMD EPYC).", "BoltzTraP2, band interpolation and search for valleys (34 atoms, 8 bands, 63 irreducible k-points): 2 s on 4 vCPUs (AMD EPYC).", "Together these used 27 vCPU-minutes."]}}